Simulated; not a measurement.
{"formula": "Bi2MgO6", "space_group": "P4_2/mnm", "property": "core-level binding energy in X-ray photoemission", "of": {"line": "Bi 4f7/2"}, "method": {"name": "HSE06 without the valence electrons' spin–orbit coupling, with a core electron taken out of one atom in a supercell of 72 atoms, and the valence electrons relaxed (ΔSCF)", "program": "dft", "known_error": "In our tests without moments, this calculation in HSE06 put 15 measured lines of elements past Ti too low by 0.4 to 2.8 eV, so only differences between one element's crystals should be set against measurements."}, "notes": ["The hole leaves the supercell charged. The DFT code adds 0.35 eV for its periodic images, with the electrons' permittivity of 6.0 that it gives in r²SCAN.", "Counted from the valence band's top, an energy tells as much of that top as of the atom's charge, and a spectrum that is counted from the Fermi level would lie higher.", "The energies are the calculation's own, with no measured line to set their scale. In the supercell, the DFT code's search for a lower state of the electrons was off. Satellites, vibrations and surfaces are left out.", "The remaining notes are on the crystal's structure and ground state.", "The ground state's two gaps alone don't show whether spin–orbit coupling has inverted the bands."], "caution": "The crystal's structure or ground state is in some doubt; see the notes after the results.", "structure": {"cell": {"a": 4.843, "c": 9.762}, "sites": [["Bi", "4e", 0, 0, 0.333], ["Mg", "2a", 0, 0, 0], ["O", "4f", 0.3035, 0.3035, 0], ["O", "8j", 0.3075, 0.3075, 0.3344]], "relaxed_in": "r²SCAN", "starting_structure": "a calculated one from the Materials Project"}, "values": {"binding_energy_from_the_valence_band_top_eV": 154.73, "counted_from": "the valence band's top"}, "ground_state": {"method": "r²SCAN", "program": "dft", "energy_above_hull_meV_per_atom": 14, "magnetic_order": "none"}, "notes_on_the_results": {"notes": ["The same calculation in plain r²SCAN gives 156.74 eV. Part of that difference is the core's own, and alike in all of the element's crystals.", "The remaining notes are on the crystal's structure and ground state.", "In r²SCAN, a gap as narrow as this crystal's is often half the real one, or less."]}, "run_times": {"this_property": ["HSE06 single point (18 atoms, 108 k-points): 44 s on 16 vCPUs (AMD EPYC).", "r²SCAN DFPT permittivity and Born charges with their ground state (18 atoms, 150 k-points, 256-point k-mesh for the density and further k-points of its own for the field's response): 1.8 min on 16 vCPUs (AMD EPYC).", "pydefect, image-charge correction: 2 s on 4 vCPUs (AMD EPYC).", "HSE06 ΔSCF core-level binding energy from a ground state and a spin-polarised core-hole run (72 atoms, 3×3×3 k-mesh): 23 min on 32 vCPUs (Intel Xeon).", "r²SCAN single point (18 atoms, 108 k-points): 8 s on 4 vCPUs (AMD EPYC).", "r²SCAN ΔSCF core-level binding energy from a ground state and a spin-polarised core-hole run (72 atoms, 3×3×3 k-mesh): 2.8 min on 16 vCPUs (AMD EPYC).", "Together these used 14 vCPU-hours."]}}